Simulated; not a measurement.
{"formula": "Y2Mo4O15", "space_group": "P2_1/c", "property": "a calculation that gave no result", "of": "the paramagnet's gap, local moments and mass enhancement, from its d electrons' repulsion", "method": {"name": "DFT+DMFT, starting from the crystal as relaxed in r²SCAN", "program": "Quantum ESPRESSO 7.5", "settings": {"double_counting": "following", "kelvin": 600, "anion_u": true}, "in_general": "Dynamical mean-field theory solves open d shells' density–density repulsion by quantum Monte Carlo, without magnetic order, spin–orbit coupling or correlations between atoms. It starts from DFT, with a fixed U lowering anions' p levels. U is from linear response (±0.5 eV), and J 70% of the atom's. Gaps are mostly within 1 eV of measurement (Fe₂O₃'s is nearly doubled), γ within about threefold. Some Mott insulators stay metallic. Its bands are r²SCAN's, or PBEsol's if that loop fails, lets a d count run away or loses a high spin. In our tests its gaps on r²SCAN's and PBEsol's bands differed by up to about 0.8 eV, either way. On r²SCAN's its γ was lower in 9 of 10 metals, typically by 15%, and so further below measurement in 8. On r²SCAN's bands over a third of the high-spin oxides of Mn, Fe and Co didn't settle, and so got no values. On PBEsol's, the fluoride MnF₂'s gap is 2 to 4 eV too narrow. Quantum ESPRESSO gives the bands and U. TRIQS gives the orbitals and lattice sums, and w2dynamics the Monte Carlo, which TRIQS repeats. Our own scripts run the loop, fit the self-energy, and derive gaps, masses and γ."}, "notes": ["Its times may leave out other runs that it had begun."], "structure": {"cell": {"a": 6.818, "b": 9.605, "c": 10.587, "beta": 105.27}, "sites": [["Y", "4e", 0.2892, 0.0231, 0.7246], ["Mo", "4e", 0.1196, 0.0962, 0.1551], ["Mo", "4e", 0.4195, 0.7435, 0.9893], ["O", "2a", 0, 0, 0], ["O", "4e", 0.0523, 0.0292, 0.2914], ["O", "4e", 0.1108, 0.2227, 0.6461], ["O", "4e", 0.2557, 0.6352, 0.3843], ["O", "4e", 0.2814, 0.6529, 0.0821], ["O", "4e", 0.3767, 0.0567, 0.1812], ["O", "4e", 0.3802, 0.168, 0.9006], ["O", "4e", 0.4791, 0.1266, 0.6039]], "relaxed_in": "r²SCAN", "starting_structure": "a measured one from the Crystallography Open Database"}, "notes_on_the_results": {"notes": ["In PBEsol without spin, the d shells of Mo1 and Mo2 have under 0.25 states in the nearest 1.5 eV of the filled bands or of the empty ones. That is this method's cut-off, so it finds no open shell to correlate."]}, "run_times": {"this_calculation": ["Quantum ESPRESSO, PBEsol ground state with its orbital projections (42 atoms): 2.5 min on 16 vCPUs (AMD EPYC)."]}}